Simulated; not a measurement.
{"formula": "LiHC2O2", "space_group": "P-1", "property": "band gap under pressure", "method": {"name": "r²SCAN, from cells of slightly less and more volume with the shape and atoms relaxed, at 0 K", "program": "dft", "known_error": "In our tests of r²SCAN on nine mostly stiff crystals without moments, the gap's dE/d ln V was on average 1.0 eV from the measured one and its dE/dP 7 meV per GPa, though a soft crystal's error per GPa can be many times that."}, "notes": ["The remaining notes are on the crystal's structure and ground state.", "The gap in r²SCAN is typically 20 to 30% too narrow, by our tests."], "caution": "Some of these results are doubtful; see the notes after them.", "values": {"gap_slope_with_pressure_meV_per_GPa": null, "gap_slope_with_log_volume_eV": null, "least_direct_gap_slope_with_log_volume_eV": null, "hydrostatic_bulk_modulus_GPa": 31.7}, "structure": {"cell": {"a": 3.329, "b": 4.932, "c": 7.445, "alpha": 77.04, "beta": 86.69, "gamma": 78.76}, "sites": [["Li", "2i", 0.0504, 0.3222, 0.3779], ["H", "2i", 0.3568, 0.3225, 0.9499], ["C", "2i", 0.3, 0.0619, 0.7527], ["C", "2i", 0.4175, 0.1058, 0.9323], ["O", "2i", 0.0968, 0.2726, 0.6457], ["O", "2i", 0.3971, 0.8182, 0.7165]], "relaxed_in": "r²SCAN", "starting_structure": "a measured one from the Crystallography Open Database"}, "ground_state": {"method": "r²SCAN", "program": "dft", "energy_above_hull_meV_per_atom": 159, "band_gap_eV": 3.59, "magnetic_order": "none"}, "notes_on_the_results": {"notes": ["With 2% less and more volume (steps of 0.02 in ln V), and the shape and atoms relaxed, the pressure changes by +0.67 and −0.60 GPa, which is a bulk modulus of 31.7 GPa. Each 1% of volume changes a by 0.40%, b by 0.44% and c by 0.16%, and the angles too.", "The r²SCAN gap changes by +43 meV when squeezed and by −65 meV when stretched. Those make no single slope. The squeezed side alone gives a dE/d ln V of −2.17 eV and the stretched side −3.23, and neither counts as a result.", "The least direct gap changes by −70 meV when squeezed and by −68 meV when stretched. Those make no single slope. The squeezed side alone gives a dE/d ln V of 3.48 eV and the stretched side −3.38, and neither counts as a result."]}, "run_times": {"this_property": ["r²SCAN relaxation in a fixed cell, 11 runs (12 atoms, 336 k-points): from 8 s (2 steps) to 21 s (7 steps) on 16 vCPUs (AMD EPYC), summing to 2.5 min.", "r²SCAN single point with band energies, 3 runs (12 atoms, bands at 110 k-points): from 5 s (96 k-points) to 6 s (100 k-points) on 16 vCPUs (AMD EPYC), summing to 17 s.", "Together these used 45 vCPU-minutes."]}}